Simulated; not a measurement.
{"material": "amorphous Sc₂O₃ on monolayer MoSe₂", "family": "amorphous insulators on monolayer channels", "design": {"channel": "MoSe2", "host": "Sc", "guest": null, "share": 0.5, "nitrogen": 0}, "what": "one periodic stack of amorphous Sc₂O₃ and monolayer MoSe₂, with two interfaces", "formula": "Mo12Sc50H8O79Se24", "method": "A stack is periodic, with one perfect trigonal prismatic sheet of 12 formula units between the two faces of a film of the insulator. The film was melted and quenched alone by the learned potential PET-MAD, with every mass set to 25 u, and four hydrogens on each face, which extra anions balance (two H₂O in an oxide). Restraints kept it within 21 Å, the anions apart, and each hydrogen on an anion near its face. That potential, with D3's dispersion, laid the sheet on the film and set the stack's height. Then r²SCAN+rVV10 relaxed its atoms for up to about eight steps at Γ, and r²SCAN at one other k-point lined up the sheet and the film's middle by the potentials at their atoms. The insulator's edges are medians over 6 cells of the glass alone, which PET-MAD quenched and r²SCAN relaxed. They are from PBE0 with 1/ε∞ of exact exchange, in one snapshot of PET-MAD's zero-point and 300 K vibrations. The sheet is cut from the 2H crystal, as r²SCAN+rVV10 relaxes that. Its edges are the free sheet's in HSE06, each moved as spin–orbit coupling moves r²SCAN's. The code is our DFT code, but for the crystal, the spin–orbit shifts and the glass's ε∞, which are VASP's.", "check_against_measurements": {"summary": "This method failed its check, against 20 barriers for holes by photoemission on MoS₂ and WS₂ of one or more layers. A change of insulator was 1.31 eV off (root mean square), where 0.5 was allowed and predicting no change gives 1.28. The values were 1.0 eV off, and the worst, one each of TiO₂ and ZnO, 2.5 eV. Three changes of channel on silica were 0.95 eV off, against 0.57. Six conduction edges by internal photoemission were from 0.4 eV too low to 1.4 eV too high. These figures are from before hydrogen was tethered to the anions in the melt. The channel's gap, which the barrier for electrons subtracts, is unchecked, as are the density, the permittivity and the bonds.", "properties": {}}, "caveats": ["The barriers rest on the dipoles of the film's faces, which the potential and the assumed amount of hydrogen set, and the standard errors leave that out. The potential feels no long-range field, and nothing keeps a film unpolarised. So a stack's barriers are for the film's middle, between faces whose own can differ by 2 eV. An insulator that is grown on a sheet may meet it quite differently, and its screening of the sheet's gap isn't included.", "A stack has a gap if r²SCAN gives it over 0.3 eV at its one k-point. The others are averaged in, and the mean is unsound if they are the majority.", "By our own rule, a cell is partly crystallised if its cations' strongest Bragg peak is over half a perfect crystal's. Glassy ones have 0.15 to 0.4 of it, and some lie between.", "The hybrid's gaps of these glasses can miss those of real films by about 2 eV either way. Silica's is 9.9 eV against a measured 8.9 (Afanas'ev and Stesmans, 2000).", "The quick quench leaves defects in some films, such as molecules of water, or silicon with under four anions."], "this_stack": {"electron_barrier_ev": 2.754, "hole_barrier_ev": 1.224, "r2scan_gap_at_one_k_point_ev": 1.928}, "mean_of_all_stacks": {"electron_barrier_ev": 2.256, "hole_barrier_ev": 1.722, "percent_with_a_gap": 100.0}, "partly_crystallised": false, "strongest_bragg_peak_of_the_cations": 0.196, "closest_pair_across_without_hydrogen": {"atoms": "Se–O", "angstrom": 2.97}, "hydrogens_on_no_anion": 0, "quench_ps": 13.8, "structure_from_learned_potential": {"lattice_angstrom": [[11.46, 0.0, 0.0], [-5.73, 9.924, 0.0], [0.0, 0.0, 22.924]], "sites_fractional": [["Mo", 0.1068, 0.6211, 0.0745], ["Se", 0.7737, 0.2884, 0.001], ["Se", 0.7717, 0.2882, 0.144], ["Mo", 0.2711, 0.9529, 0.075], ["Se", 0.9429, 0.6241, 0.0027], ["Se", 0.9391, 0.6202, 0.1464], ["Mo", 0.1062, 0.1199, 0.0742], ["Se", 0.7743, 0.7868, 0.0011], ["Se", 0.7715, 0.7875, 0.1443], ["Mo", 0.2721, 0.4535, 0.073], ["Se", 0.9415, 0.1213, 0.0003], ["Se", 0.9381, 0.1198, 0.1451], ["Mo", 0.4367, 0.7848, 0.0715], ["Se", 0.106, 0.4548, 0.0012], ["Se", 0.1057, 0.4524, 0.1458], ["Mo", 0.4382, 0.2866, 0.074], ["Se", 0.1057, 0.953, 0.0026], ["Se", 0.1059, 0.9547, 0.1476], ["Mo", 0.605, 0.6207, 0.0723], ["Se", 0.2722, 0.2863, 0.0016], ["Se", 0.2725, 0.2879, 0.1464], ["Mo", 0.7735, 0.9543, 0.0718], ["Se", 0.4382, 0.6191, 0.9996], ["Se", 0.4381, 0.62, 0.1442], ["Mo", 0.6036, 0.1207, 0.0719], ["Se", 0.2705, 0.7874, 0.001], ["Se", 0.2742, 0.7864, 0.1465], ["Mo", 0.7737, 0.4567, 0.0729], ["Se", 0.4342, 0.1186, 0.0026], ["Se", 0.4402, 0.1212, 0.1462], ["Mo", 0.941, 0.7881, 0.0747], ["Se", 0.6047, 0.4527, 0.0009], ["Se", 0.6067, 0.4565, 0.1446], ["Mo", 0.9407, 0.2875, 0.0731], ["Se", 0.6052, 0.954, 0.9994], ["Se", 0.6031, 0.9517, 0.1409], ["O", 0.9018, 0.0107, 0.7615], ["O", 0.0145, 0.8163, 0.7407], ["Sc", 0.6359, 0.7101, 0.6637], ["O", 0.9855, 0.5872, 0.4057], ["O", 0.0664, 0.48, 0.6648], ["Sc", 0.5685, 0.0405, 0.81], ["O", 0.3715, 0.0045, 0.7992], ["O", 0.8657, 0.4436, 0.3153], ["Sc", 0.5048, 0.3756, 0.353], ["Sc", 0.5881, 0.1314, 0.6296], ["Sc", 0.4235, 0.1747, 0.8439], ["Sc", 0.4635, 0.9945, 0.5096], ["Sc", 0.7, 0.4456, 0.5989], ["O", 0.1402, 0.981, 0.631], ["Sc", 0.0257, 0.924, 0.3389], ["Sc", 0.1962, 0.8408, 0.7741], ["O", 0.8489, 0.8887, 0.8583], ["Sc", 0.5001, 0.7767, 0.4442], ["Sc", 0.0017, 0.9628, 0.692], ["Sc", 0.908, 0.7535, 0.5653], ["O", 0.8411, 0.4021, 0.5588], ["O", 0.1776, 0.0985, 0.7494], ["O", 0.5999, 0.7871, 0.2604], ["Sc", 0.8591, 0.2306, 0.5313], ["O", 0.814, 0.0724, 0.4799], ["Sc", 0.0232, 0.5486, 0.5948], ["O", 0.8619, 0.8798, 0.2855], ["Sc", 0.9395, 0.2167, 0.8012], ["O", 0.2264, 0.0911, 0.8767], ["O", 0.6214, 0.2778, 0.7947], ["Sc", 0.2043, 0.7169, 0.5004], ["O", 0.9102, 0.2506, 0.7183], ["Sc", 0.8568, 0.9299, 0.4491], ["Sc", 0.7135, 0.8498, 0.7869], ["Sc", 0.8475, 0.663, 0.7031], ["O", 0.2061, 0.4059, 0.7303], ["O", 0.2806, 0.804, 0.7045], ["O", 0.5776, 0.315, 0.2762], ["O", 0.0441, 0.2614, 0.5543], ["O", 0.8143, 0.5126, 0.756], ["Sc", 0.1957, 0.4177, 0.5065], ["Sc", 0.1777, 0.9952, 0.4662], ["O", 0.4751, 0.9127, 0.6177], ["O", 0.5514, 0.1426, 0.8885], ["Sc", 0.2628, 0.3017, 0.7799], ["O", 0.639, 0.5321, 0.6656], ["O", 0.4933, 0.7089, 0.3606], ["O", 0.7411, 0.1061, 0.2515], ["O", 0.4384, 0.3583, 0.8218], ["O", 0.5085, 0.3987, 0.5647], ["O", 0.6332, 0.0856, 0.7195], ["O", 0.4014, 0.0749, 0.6569], ["O", 0.0947, 0.2079, 0.8334], ["O", 0.7605, 0.1294, 0.8405], ["O", 0.2351, 0.6037, 0.3127], ["Sc", 0.8587, 0.6053, 0.3455], ["O", 0.4229, 0.6706, 0.6833], ["O", 0.3915, 0.0851, 0.4551], ["O", 0.1336, 0.3685, 0.4119], ["O", 0.5582, 0.1805, 0.5468], ["Sc", 0.9532, 0.5745, 0.8198], ["Sc", 0.0439, 0.0079, 0.8238], ["O", 0.8059, 0.4943, 0.8853], ["Sc", 0.6994, 0.7595, 0.3376], ["O", 0.1815, 0.8968, 0.392], ["Sc", 0.4177, 0.4439, 0.6272], ["O", 0.5434, 0.4079, 0.443], ["O", 0.3875, 0.5477, 0.4689], ["O", 0.414, 0.3446, 0.7102], ["Sc", 0.1838, 0.7357, 0.3565], ["O", 0.2741, 0.6953, 0.4217], ["Sc", 0.724, 0.2602, 0.2943], ["Sc", 0.1902, 0.2256, 0.3677], ["O", 0.7646, 0.9594, 0.3728], ["Sc", 0.3063, 0.5354, 0.3816], ["O", 0.8399, 0.3178, 0.4483], ["O", 0.0643, 0.8093, 0.8492], ["O", 0.5475, 0.6492, 0.585], ["O", 0.0583, 0.0439, 0.4134], ["Sc", 0.4497, 0.2564, 0.4999], ["O", 0.9004, 0.6119, 0.629], ["Sc", 0.5866, 0.4422, 0.757], ["O", 0.2747, 0.4846, 0.5916], ["Sc", 0.1022, 0.3237, 0.651], ["O", 0.0879, 0.5082, 0.511], ["O", 0.2443, 0.1822, 0.5069], ["O", 0.68, 0.32, 0.6639], ["O", 0.0682, 0.1221, 0.3051], ["O", 0.8698, 0.22, 0.343], ["O", 0.2618, 0.9139, 0.5314], ["O", 0.7588, 0.5864, 0.5256], ["O", 0.6765, 0.8831, 0.6986], ["O", 0.6837, 0.6723, 0.7561], ["O", 0.2157, 0.7005, 0.5947], ["O", 0.7607, 0.1318, 0.6039], ["Sc", 0.2164, 0.5917, 0.7185], ["O", 0.6653, 0.7598, 0.4646], ["Sc", 0.0974, 0.1117, 0.5698], ["Sc", 0.8711, 0.0596, 0.2988], ["O", 0.6707, 0.5667, 0.3325], ["O", 0.8435, 0.8067, 0.6457], ["Sc", 0.7708, 0.3126, 0.7347], ["O", 0.1377, 0.6425, 0.7876], ["O", 0.8733, 0.7823, 0.3876], ["O", 0.5388, 0.9685, 0.434], ["O", 0.3531, 0.4096, 0.3434], ["Sc", 0.2977, 0.1545, 0.6773], ["O", 0.9856, 0.9327, 0.5206], ["O", 0.9876, 0.1075, 0.6468], ["Sc", 0.2713, 0.8923, 0.622], ["O", 0.2435, 0.259, 0.6251], ["O", 0.9114, 0.3817, 0.8192], ["Sc", 0.9721, 0.3982, 0.3821], ["Sc", 0.4074, 0.046, 0.371], ["Sc", 0.8067, 0.0749, 0.6771], ["O", 0.4119, 0.7909, 0.5169], ["O", 0.5411, 0.86, 0.7951], ["Sc", 0.4176, 0.754, 0.2909], ["Sc", 0.3949, 0.697, 0.5925], ["O", 0.0172, 0.6871, 0.524], ["O", 0.3405, 0.1779, 0.3579], ["Sc", 0.5737, 0.5705, 0.4992], ["Sc", 0.4896, 0.8711, 0.7054], ["Sc", 0.7383, 0.2887, 0.8713], ["O", 0.3635, 0.882, 0.3169], ["Sc", 0.729, 0.1103, 0.4084], ["O", 0.608, 0.172, 0.3605], ["O", 0.0316, 0.7487, 0.2984], ["Sc", 0.8815, 0.5116, 0.4837], ["H", 0.0252, 0.7315, 0.257], ["H", 0.6568, 0.8036, 0.2271], ["H", 0.6733, 0.0399, 0.2262], ["H", 0.5993, 0.3847, 0.2478], ["H", 0.2173, 0.1548, 0.9013], ["H", 0.7667, 0.5332, 0.91], ["H", 0.1077, 0.8302, 0.887], ["H", 0.8322, 0.8378, 0.8938]]}, "structure_after_r2scan": {"lattice_angstrom": [[11.46, 0.0, 0.0], [-5.73, 9.924, 0.0], [0.0, 0.0, 22.924]], "sites_fractional": [["Mo", 0.0816, 0.6169, 0.0751], ["Se", 0.7494, 0.2855, 0.0024], ["Se", 0.7477, 0.2852, 0.1458], ["Mo", 0.2479, 0.9513, 0.0748], ["Se", 0.9178, 0.6209, 0.0032], ["Se", 0.9152, 0.6181, 0.1478], ["Mo", 0.082, 0.1173, 0.0741], ["Se", 0.7493, 0.7842, 0.0015], ["Se", 0.7481, 0.7843, 0.1448], ["Mo", 0.2475, 0.4506, 0.0739], ["Se", 0.9162, 0.1184, 0.001], ["Se", 0.9155, 0.1164, 0.1461], ["Mo", 0.4135, 0.7831, 0.0725], ["Se", 0.0813, 0.4513, 0.0016], ["Se", 0.0818, 0.4499, 0.1476], ["Mo", 0.4146, 0.2838, 0.0745], ["Se", 0.0814, 0.9504, 0.002], ["Se", 0.0823, 0.9522, 0.1479], ["Mo", 0.5803, 0.6175, 0.0732], ["Se", 0.2483, 0.2841, 0.0017], ["Se", 0.248, 0.2843, 0.1471], ["Mo", 0.7482, 0.9519, 0.073], ["Se", 0.4134, 0.6163, 0.0004], ["Se", 0.4139, 0.6176, 0.146], ["Mo", 0.5796, 0.1176, 0.0733], ["Se", 0.246, 0.7839, 0.0015], ["Se", 0.2494, 0.7841, 0.147], ["Mo", 0.749, 0.4534, 0.0742], ["Se", 0.4122, 0.1167, 0.002], ["Se", 0.415, 0.118, 0.1475], ["Mo", 0.9166, 0.7856, 0.075], ["Se", 0.5812, 0.4505, 0.0013], ["Se", 0.5811, 0.4529, 0.1461], ["Mo", 0.9162, 0.2843, 0.0744], ["Se", 0.5808, 0.9517, 0.0], ["Se", 0.5782, 0.9493, 0.1436], ["O", 0.909, 0.0107, 0.7618], ["O", 0.0213, 0.8162, 0.7404], ["Sc", 0.6434, 0.7106, 0.6626], ["O", 0.9928, 0.588, 0.4048], ["O", 0.0716, 0.4792, 0.6645], ["Sc", 0.5741, 0.0398, 0.8097], ["O", 0.3781, 0.0032, 0.8001], ["O", 0.8715, 0.4452, 0.3141], ["Sc", 0.5104, 0.3744, 0.3526], ["Sc", 0.5949, 0.1314, 0.6296], ["Sc", 0.4283, 0.1736, 0.8436], ["Sc", 0.4699, 0.9972, 0.5092], ["Sc", 0.707, 0.4457, 0.5982], ["O", 0.147, 0.9819, 0.6311], ["Sc", 0.0316, 0.9253, 0.3379], ["Sc", 0.2031, 0.8411, 0.7735], ["O", 0.8557, 0.8877, 0.8586], ["Sc", 0.5053, 0.7794, 0.4435], ["Sc", 0.0083, 0.9628, 0.6919], ["Sc", 0.9147, 0.753, 0.5648], ["O", 0.8483, 0.4022, 0.558], ["O", 0.1856, 0.0992, 0.75], ["O", 0.6058, 0.8, 0.2606], ["Sc", 0.8641, 0.2301, 0.5313], ["O", 0.8194, 0.0725, 0.4792], ["Sc", 0.0302, 0.549, 0.5941], ["O", 0.8638, 0.8778, 0.2844], ["Sc", 0.9463, 0.2186, 0.8028], ["O", 0.232, 0.0925, 0.878], ["O", 0.6268, 0.2756, 0.795], ["Sc", 0.2119, 0.7186, 0.5003], ["O", 0.9164, 0.2505, 0.7199], ["Sc", 0.8638, 0.9311, 0.4488], ["Sc", 0.7202, 0.8485, 0.7867], ["Sc", 0.854, 0.6622, 0.7026], ["O", 0.2133, 0.4071, 0.7295], ["O", 0.2885, 0.8055, 0.7043], ["O", 0.5886, 0.3225, 0.2737], ["O", 0.0494, 0.2618, 0.5551], ["O", 0.8209, 0.512, 0.7564], ["Sc", 0.2018, 0.4164, 0.5065], ["Sc", 0.1847, 0.996, 0.4663], ["O", 0.4814, 0.914, 0.6179], ["O", 0.5549, 0.1449, 0.8904], ["Sc", 0.2703, 0.3037, 0.7795], ["O", 0.6466, 0.533, 0.6652], ["O", 0.4986, 0.7073, 0.3605], ["O", 0.7405, 0.1032, 0.2486], ["O", 0.4456, 0.3585, 0.8215], ["O", 0.516, 0.4008, 0.5644], ["O", 0.6389, 0.0852, 0.7196], ["O", 0.4083, 0.0771, 0.6565], ["O", 0.1026, 0.2079, 0.8337], ["O", 0.765, 0.1309, 0.8407], ["O", 0.2373, 0.6007, 0.3143], ["Sc", 0.8647, 0.6065, 0.3446], ["O", 0.4306, 0.6708, 0.6821], ["O", 0.3972, 0.0873, 0.4552], ["O", 0.1395, 0.3677, 0.412], ["O", 0.566, 0.1824, 0.547], ["Sc", 0.9602, 0.5741, 0.8201], ["Sc", 0.0511, 0.0075, 0.8235], ["O", 0.809, 0.4946, 0.8852], ["Sc", 0.7037, 0.7591, 0.3387], ["O", 0.1888, 0.8972, 0.3927], ["Sc", 0.4238, 0.4446, 0.6271], ["O", 0.5487, 0.4081, 0.4423], ["O", 0.3934, 0.549, 0.4693], ["O", 0.4207, 0.3458, 0.7099], ["Sc", 0.1883, 0.735, 0.357], ["O", 0.283, 0.6982, 0.4219], ["Sc", 0.73, 0.2611, 0.293], ["Sc", 0.1957, 0.2254, 0.3671], ["O", 0.7711, 0.9616, 0.3721], ["Sc", 0.3123, 0.5344, 0.3828], ["O", 0.8478, 0.3186, 0.447], ["O", 0.0725, 0.8117, 0.849], ["O", 0.5554, 0.6504, 0.5837], ["O", 0.0657, 0.0441, 0.4126], ["Sc", 0.455, 0.2584, 0.5], ["O", 0.9066, 0.6118, 0.6283], ["Sc", 0.5938, 0.4431, 0.7567], ["O", 0.2816, 0.4858, 0.5913], ["Sc", 0.1089, 0.3239, 0.6504], ["O", 0.0961, 0.5098, 0.5103], ["O", 0.2493, 0.1851, 0.5064], ["O", 0.6885, 0.3212, 0.6638], ["O", 0.0717, 0.1198, 0.3044], ["O", 0.8753, 0.2215, 0.341], ["O", 0.2678, 0.9151, 0.5314], ["O", 0.7663, 0.5867, 0.5244], ["O", 0.6835, 0.8826, 0.6987], ["O", 0.6893, 0.6702, 0.7563], ["O", 0.2232, 0.7015, 0.5948], ["O", 0.768, 0.1314, 0.6045], ["Sc", 0.2225, 0.592, 0.7172], ["O", 0.6712, 0.7605, 0.462], ["Sc", 0.1026, 0.1121, 0.5696], ["Sc", 0.8742, 0.0589, 0.2977], ["O", 0.6767, 0.5672, 0.3315], ["O", 0.8511, 0.8072, 0.6457], ["Sc", 0.7779, 0.3127, 0.7345], ["O", 0.1439, 0.6427, 0.7867], ["O", 0.8784, 0.784, 0.3865], ["O", 0.5444, 0.9717, 0.4331], ["O", 0.3596, 0.4098, 0.3439], ["Sc", 0.3038, 0.1558, 0.6771], ["O", 0.9926, 0.933, 0.5201], ["O", 0.9953, 0.1088, 0.6475], ["Sc", 0.2787, 0.8941, 0.6218], ["O", 0.2501, 0.2598, 0.6243], ["O", 0.9197, 0.3835, 0.8212], ["Sc", 0.9797, 0.3996, 0.3801], ["Sc", 0.4132, 0.0446, 0.3711], ["Sc", 0.8135, 0.075, 0.678], ["O", 0.4201, 0.7942, 0.5168], ["O", 0.5484, 0.8598, 0.7947], ["Sc", 0.4207, 0.7506, 0.2917], ["Sc", 0.4027, 0.6983, 0.5916], ["O", 0.0243, 0.687, 0.524], ["O", 0.3466, 0.1772, 0.3566], ["Sc", 0.5806, 0.5725, 0.4985], ["Sc", 0.4964, 0.8701, 0.705], ["Sc", 0.7402, 0.289, 0.8706], ["O", 0.3685, 0.88, 0.3167], ["Sc", 0.7361, 0.1129, 0.4075], ["O", 0.6134, 0.173, 0.3589], ["O", 0.0383, 0.7508, 0.2985], ["Sc", 0.8896, 0.5115, 0.4828], ["H", 0.0354, 0.7357, 0.257], ["H", 0.6703, 0.812, 0.231], ["H", 0.6604, 0.0208, 0.2378], ["H", 0.6275, 0.4076, 0.2535], ["H", 0.2227, 0.1633, 0.8966], ["H", 0.7613, 0.5344, 0.903], ["H", 0.1184, 0.8346, 0.8862], ["H", 0.8399, 0.8313, 0.8922]]}, "definitions": "The barrier for holes is the channel's valence edge less the insulator's, and that for electrons is the insulator's conduction edge less the channel's. By our own rule, the glass's valence edge passes over one filled level for every 20 anions, which in oxides usually puts it 0.2 to 0.7 eV under the highest, and with nitrogen can put it further. Its conduction edge passes over up to as many empty levels that are spread over fewer than ten atoms.", "run_times": ["r²SCAN and HSE06 on the channel in our DFT code, 2 runs (3 to 12 atoms): 10 to 58 s each on 16 vCPUs (AMD EPYC).", "melt, quench and vibrations of the glass with PET-MAD, 6 runs (105 atoms): 959 to 2,937 s each on 4 vCPUs (AMD EPYC, Intel Xeon).", "r²SCAN relaxation of the glass in our DFT code, 6 runs (105 atoms): 75 to 466 s each on 16 vCPUs (AMD EPYC, Intel Xeon).", "levels of the glass in our DFT code, once with HSE06 and twice with dielectric-dependent PBE0, 6 runs (105 atoms): 253 to 497 s each on 16 vCPUs (AMD EPYC).", "melt and quench of the film with PET-MAD, 16 runs (137 atoms): 1,564 to 3,142 s each on 4 vCPUs (AMD EPYC).", "relaxation of the sheet on the film with PET-MAD and D3, 16 runs (173 atoms): 269 to 439 s each on 4 vCPUs (AMD EPYC, Intel Xeon).", "r²SCAN+rVV10 relaxation of the stack in our DFT code, 16 runs (173 atoms): 77 to 180 s each on 16 vCPUs (AMD EPYC, Intel Xeon)."]}